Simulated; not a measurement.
{"formula": "Gd3YO6", "space_group": "R-3", "property": "infrared spectrum", "method": {"name": "r²SCAN, from the harmonic vibrations at Γ and the Born charges, with those charges from Berry phases, and with the electronic permittivity in HSE06", "program": "dft", "known_error": "In our tests of r²SCAN on 200 measured infrared and Raman lines of 41 crystals, half of the frequencies were within 1.6% and nine in ten within 7%, soft ones worst, but no intensity was compared with a measurement; none of those tests was on a magnet."}, "notes": ["In our tests HSE06's electronic permittivity was 5% below the measured one in MnO, and 7 to 25% below PBEsol+U's in four oxides.", "By symmetry, the optical modes are 9Ag + 9Eg, seen in Raman spectra alone; and 10Au + 10Eu, seen in infrared spectra alone.", "The lines are at their harmonic, transverse frequencies. Stability away from Γ wasn't calculated. Intensities are areas, averaged over directions and for a mole of the formula as it's written. A relative one has the largest as 100, and is null where symmetry forbids the line. Brackets give the direction of the field that is absorbed. Only the main shares of the kinetic energy are given. A line with no motion named may still stretch bonds.", "The remaining notes are on the crystal's structure and ground state.", "The gap in r²SCAN is typically 20 to 30% too narrow, by our tests.", "r²SCAN can choose the wrong magnetic order, or give one to a crystal that really has none."], "values": {"infrared_active_lines": 20, "strongest_line_cm-1": 304, "its_intensity_km_per_mol": 2756, "total_intensity_km_per_mol": 8352, "highest_polar_longitudinal_frequency_cm-1": 614, "lines": [{"frequency_cm-1": 77, "symmetry": "Eu (⊥ c)", "relative_intensity": 0, "raman_active": false, "kinetic_energy": "Gd 76%"}, {"frequency_cm-1": 90, "symmetry": "Au (∥ c)", "relative_intensity": 0, "raman_active": false, "kinetic_energy": "Gd 73%, Y 20%"}, {"frequency_cm-1": 112, "symmetry": "Ag", "relative_intensity": null, "raman_active": true, "kinetic_energy": "Gd 98%"}, {"frequency_cm-1": 119, "symmetry": "Eu (⊥ c)", "relative_intensity": 0, "raman_active": false, "kinetic_energy": "Gd 72%, Y 24%"}, {"frequency_cm-1": 126, "symmetry": "Eg", "relative_intensity": null, "raman_active": true, "kinetic_energy": "Gd 98%"}, {"frequency_cm-1": 132, "symmetry": "Au (∥ c)", "relative_intensity": 0, "raman_active": false, "kinetic_energy": "Gd 81%"}, {"frequency_cm-1": 132, "symmetry": "Ag", "relative_intensity": null, "raman_active": true, "kinetic_energy": "Gd 100%"}, {"frequency_cm-1": 150, "symmetry": "Eg", "relative_intensity": null, "raman_active": true, "kinetic_energy": "Gd 97%"}, {"frequency_cm-1": 172, "symmetry": "Au (∥ c)", "relative_intensity": 0, "raman_active": false, "kinetic_energy": "Y 74%, Gd 24%"}, {"frequency_cm-1": 180, "symmetry": "Ag", "relative_intensity": null, "raman_active": true, "kinetic_energy": "Gd 97%"}, {"frequency_cm-1": 196, "symmetry": "Eg", "relative_intensity": null, "raman_active": true, "kinetic_energy": "Gd 96%"}, {"frequency_cm-1": 206, "symmetry": "Eu (⊥ c)", "relative_intensity": 1, "raman_active": false, "kinetic_energy": "Y 63%, Gd 28%"}, {"frequency_cm-1": 216, "symmetry": "Eu (⊥ c)", "relative_intensity": 10, "raman_active": false, "kinetic_energy": "Y 48%, Gd 28%, O 24%"}, {"frequency_cm-1": 238, "symmetry": "Au (∥ c)", "relative_intensity": 2, "raman_active": false, "kinetic_energy": "Y 37%, Gd 35%, O 28%"}, {"frequency_cm-1": 257, "symmetry": "Eu (⊥ c)", "relative_intensity": 35, "raman_active": false, "kinetic_energy": "O 74%"}, {"frequency_cm-1": 268, "symmetry": "Eg", "relative_intensity": null, "raman_active": true, "kinetic_energy": "O 96%"}, {"frequency_cm-1": 280, "symmetry": "Ag", "relative_intensity": null, "raman_active": true, "kinetic_energy": "O 100%", "motion": "stretches Gd–O"}, {"frequency_cm-1": 292, "symmetry": "Au (∥ c)", "relative_intensity": 13, "raman_active": false, "kinetic_energy": "O 70%, Y 28%"}, {"frequency_cm-1": 299, "symmetry": "Au (∥ c)", "relative_intensity": 17, "raman_active": false, "kinetic_energy": "O 96%", "motion": "stretches Gd–O"}, {"frequency_cm-1": 304, "symmetry": "Eu (⊥ c)", "relative_intensity": 100, "raman_active": false, "kinetic_energy": "O 85%", "motion": "stretches Gd–O"}, {"frequency_cm-1": 317, "symmetry": "Au (∥ c)", "relative_intensity": 33, "raman_active": false, "kinetic_energy": "O 93%", "motion": "stretches Gd–O"}, {"frequency_cm-1": 329, "symmetry": "Eg", "relative_intensity": null, "raman_active": true, "kinetic_energy": "O 98%", "motion": "stretches Gd–O"}, {"frequency_cm-1": 336, "symmetry": "Eu (⊥ c)", "relative_intensity": 15, "raman_active": false, "kinetic_energy": "O 90%", "motion": "stretches Gd–O"}, {"frequency_cm-1": 342, "symmetry": "Ag", "relative_intensity": null, "raman_active": true, "kinetic_energy": "O 99%", "motion": "stretches Gd–O"}, {"frequency_cm-1": 347, "symmetry": "Eg", "relative_intensity": null, "raman_active": true, "kinetic_energy": "O 99%", "motion": "stretches Gd–O"}, {"frequency_cm-1": 352, "symmetry": "Ag", "relative_intensity": null, "raman_active": true, "kinetic_energy": "O 98%", "motion": "stretches Gd–O"}, {"frequency_cm-1": 364, "symmetry": "Eu (⊥ c)", "relative_intensity": 25, "raman_active": false, "kinetic_energy": "O 93%", "motion": "stretches Gd–O"}, {"frequency_cm-1": 380, "symmetry": "Ag", "relative_intensity": null, "raman_active": true, "kinetic_energy": "O 100%", "motion": "stretches Gd–O"}, {"frequency_cm-1": 381, "symmetry": "Au (∥ c)", "relative_intensity": 24, "raman_active": false, "kinetic_energy": "O 93%", "motion": "stretches Y–O and Gd–O"}, {"frequency_cm-1": 418, "symmetry": "Eg", "relative_intensity": null, "raman_active": true, "kinetic_energy": "O 99%", "motion": "stretches Gd–O"}, {"frequency_cm-1": 429, "symmetry": "Au (∥ c)", "relative_intensity": 5, "raman_active": false, "kinetic_energy": "O 93%", "motion": "stretches Gd–O"}, {"frequency_cm-1": 446, "symmetry": "Eu (⊥ c)", "relative_intensity": 13, "raman_active": false, "kinetic_energy": "O 97%", "motion": "stretches Y–O and Gd–O"}, {"frequency_cm-1": 469, "symmetry": "Eg", "relative_intensity": null, "raman_active": true, "kinetic_energy": "O 100%", "motion": "stretches Gd–O and Y–O"}, {"frequency_cm-1": 525, "symmetry": "Au (∥ c)", "relative_intensity": 5, "raman_active": false, "kinetic_energy": "O 98%", "motion": "stretches Gd–O"}, {"frequency_cm-1": 548, "symmetry": "Eu (⊥ c)", "relative_intensity": 4, "raman_active": false, "kinetic_energy": "O 97%", "motion": "stretches Gd–O"}, {"frequency_cm-1": 553, "symmetry": "Eg", "relative_intensity": null, "raman_active": true, "kinetic_energy": "O 99%", "motion": "stretches Gd–O"}, {"frequency_cm-1": 570, "symmetry": "Ag", "relative_intensity": null, "raman_active": true, "kinetic_energy": "O 99%", "motion": "stretches Y–O and Gd–O"}, {"frequency_cm-1": 605, "symmetry": "Ag", "relative_intensity": null, "raman_active": true, "kinetic_energy": "O 99%", "motion": "stretches Y–O and Gd–O"}]}, "structure": {"cell": {"a": 9.727, "c": 11.405}, "sites": [["Gd", "18f", 0.0386, 0.2658, 0.2096], ["Y", "3a", 0, 0, 0], ["Y", "3b", 0, 0, 0.5], ["O", "18f", 0.0279, 0.1868, 0.8719], ["O", "18f", 0.0269, 0.2168, 0.4036]], "relaxed_in": "r²SCAN", "starting_structure": "a calculated one from the Materials Project"}, "ground_state": {"method": "r²SCAN", "program": "dft", "energy_above_hull_meV_per_atom": 15, "magnetic_order": "antiferromagnetic"}, "notes_on_the_results": {"notes": ["The Born charges, as means over directions and each element's atoms, are 3.74 for Gd, 3.79 for Y and −2.50 for O."]}, "run_times": {"this_property": ["r²SCAN finite-difference Γ-point phonons with their ground state (20 atoms, 32 k-points, spin-polarised): 7.6 min on 16 vCPUs (AMD EPYC).", "r²SCAN single point with Berry-phase polarisation, 21 runs (20 atoms, 4×4×4 k-mesh, spin-polarised): 76 s to 3.6 min each on 16 vCPUs, summing to 39 min.", "HSE06 single point (20 atoms, 3×3×3 k-mesh, spin-polarised): 56 s on 16 vCPUs (AMD EPYC).", "HSE06 DFPT permittivity and Born charges with their ground state (20 atoms, 3×3×3 k-mesh, spin-polarised): 10 min on 32 vCPUs (AMD EPYC).", "Together these used 18 vCPU-hours."]}}